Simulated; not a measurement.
{"formula": "NaEuAs2O7", "space_group": "C2", "property": "magnetic ground state among collinear orders", "method": {"name": "r²SCAN", "program": "dft", "known_error": "On compounds whose moments are Eu's in our tests, it told rightly whether a magnet has a net moment or is an antiferromagnet in 40 of 65, gave a net moment to 25 of the 51 antiferromagnets, and gave moments to all 6 that have no magnetic order. Its competing phases and elements may have used any of our builds. Put on one zero, their energies agreed within 0.13 meV per atom in nine of ten, but about one magnetic run in fifty ended in another state."}, "notes": ["The moments are spins alone, and a site's is that within a sphere whose radius is about 0.4 of its atom's shortest bond.", "r²SCAN puts Eu's filled 4f levels too high, which narrows the gap of a compound of divalent Eu or closes it, and its volume can be 5% too small. It also binds trivalent Eu too weakly, by about 0.6 eV for each Eu atom beyond its usual error, in our test against measurement.", "Beside the open 4f shell of trivalent Ce, Eu or Yb, the gap in r²SCAN usually opens at the 4f levels, and was 4 to 8 times too narrow in our tests on five oxides."], "caution": "Some of these results are doubtful; see the notes after them.", "structure": {"cell": {"a": 7.144, "b": 9.36, "c": 5.017, "beta": 102.62}, "sites": [["Na", "2a", 0, 0, 0], ["Eu", "2a", 0, 0.6159, 0], ["As", "4c", 0.213, 0.2902, 0.4159], ["O", "2b", 0, 0.2305, 0.5], ["O", "4c", 0.1281, 0.8036, 0.2871], ["O", "4c", 0.1828, 0.4452, 0.2497], ["O", "4c", 0.2519, 0.1539, 0.219]], "relaxed_in": "r²SCAN", "starting_structure": "a calculated one from the Alexandria database"}, "values": {"magnetic_order": "ferromagnetic", "kind_of_order_is_decided_in_this_method": false, "net_moment_μB_per_formula_unit": 6.0, "magnetisation_T": 0.43, "site_moments_μB": {"Eu": 5.91}, "list_of_orders": [{"order": "parallel spins", "energy_meV_per_magnetic_atom": 0}, {"order": "spins opposed in all of the Eu–Eu pairs at 5.02 Å and all at 5.89 Å", "energy_meV_per_magnetic_atom": 0.3}, {"order": "spins opposed in none of the Eu–Eu pairs at 5.02 Å and half at 5.89 Å", "energy_meV_per_magnetic_atom": 0.6}, {"order": "spins opposed in all of the Eu–Eu pairs at 5.02 Å and half at 5.89 Å", "energy_meV_per_magnetic_atom": 0.6}]}, "ground_state": {"method": "r²SCAN", "program": "dft", "energy_above_hull_meV_per_atom": 27}, "notes_on_the_results": {"notes": ["By their coarse meshes of k-points, the list's energies can be several meV off.", "Its Eu has a moment of about 6 μB, which marks it as trivalent, or nearly so. The real trivalent ion has no moment in its ground state, since its orbital moment, which is left out here, cancels its spin. r²SCAN also puts its one empty majority-spin 4f level at or just above the Fermi level, which closes any real gap or makes it far too narrow.", "The magnetic order is undecided, since the lowest states are too close to rank with confidence. One of them has opposed spins and no net moment, and the values are for another.", "This is the lowest state found from six collinear starts. The list's distances and energies, per Eu, are from rougher runs with fewer k-points, on the structure relaxed from parallel spins. With the full k-points, and relaxed only where that promised a gain, the best other state lies 0.3 meV per Eu higher. The gap depends on the order: in r²SCAN and on the same k-points, another state, with opposed spins and no net moment, has a gap that is 0.08 eV wider. In the rougher runs, an opposed order at +1.2 meV per Eu has a gap in r²SCAN that is 0.15 eV wider than parallel spins'. The list leaves out further states, from +1.0 up."]}}